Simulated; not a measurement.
{"formula": "Mn3Si", "space_group": "Fm-3m", "property": "relaxed structure and ground state", "method": {"name": "AM05", "program": "VASP 6.6.1", "in_general": "The crystal is relaxed with density functional theory in VASP, a plane-wave PAW code, using AM05, a GGA functional, with spin. DFT starts from a learned potential's guess (PET-MAD or PET-OMat) where that lies near the starting structure, and from the starting structure too where the guess goes far. A few collinear magnetic orders are tried wherever a moment survives, and the relaxation keeps the starting symmetry unless such an order lowers it. All this is at 0 K, for perfectly ordered crystals, without zero-point energy, spin–orbit coupling, a Hubbard U or long-range dispersion forces. VASP gives the energies, forces and stresses, and our own optimiser moves the atoms and the cell, with the stress corrected for the finite cutoff."}, "values": {"volume_Å3_per_atom": 10.63, "density_g_per_cm3": 7.53, "formation_energy_eV_per_atom": -0.413, "band_gap_eV": 0.0, "magnetic_order": "antiferromagnetic", "net_spin_moment_μB_per_formula_unit": 0.0, "largest_atomic_spin_moment_μB": 1.9}, "structure": {"cell": {"a": 5.54}, "sites": [["Mn", "4a", 0, 0, 0], ["Mn", "8c", 0.25, 0.25, 0.25], ["Si", "4b", 0.5, 0.5, 0.5]], "relaxed_in": "AM05", "starting_structure": "a measured one from the Crystallography Open Database", "before_relaxation": {"space_group": "Fm-3m", "cell": {"a": 5.722}, "sites": [["Mn", "4a", 0, 0, 0], ["Mn", "8c", 0.25, 0.25, 0.25], ["Si", "4b", 0.5, 0.5, 0.5]]}}, "measured": ["Measured at an unlisted temperature: a = 5.722 Å (Acta Chemica Scandinavica, 1960; COD 9015794). The relaxed volume is 9.2% smaller."], "notes_on_the_results": {"notes": ["Relaxed Mn₃Si: space group Fm-3m, 4 atoms in the primitive cell, 10.63 Å³ per atom, 7.53 g/cm³", "Neighbours: Mn1 has 8 Mn at 2.40 Å and 6 Si at 2.77 Å. Mn2 has 10 Mn (4 at 2.40 and 6 at 2.77 Å) and 4 Si at 2.40 Å. Si has 14 Mn (8 at 2.40 and 6 at 2.77 Å). The shortest Si–Si distance is 3.92 Å.", "Formation energy: −0.413 eV per atom, from fcc Mn (space group Fm-3m, not its usual form) and Si (space group Fd-3m).", "Magnetism: antiferromagnetic, with no net moment. Spins are opposed in half of the Mn1–Mn1 pairs at 3.92 Å and in all at 5.54 Å. The spins form alternating (111) layers, 3.2 Å apart. The moments within atomic spheres, whose radii are about 0.4 of each atom's shortest bond and so grow with it, are Mn1 ±1.90, Mn2 ±0.20 μB.", "This is the lowest state found from 13 collinear starts. On the structure relaxed from parallel spins, rougher runs with fewer k-points give the states these energies in meV per magnetic atom, by the share of Mn1–Mn1 pairs that are opposed: this order (half at 3.93 Å), −41; 2/3 at 3.93 Å, −15.8; parallel on Mn1 with Mn2 opposed, 0; no moments, +245. With each relaxed and with the full k-points, this state lies 38 meV per magnetic atom below the state whose large Mn spins are parallel. The atoms that count as magnetic here are 1/3 of the Mn.", "Band gap (AM05): none, so it is a metal. The density of states at the Fermi level, averaged over about 0.1 eV, is 1.17 per eV per atom."]}, "run_times": {"this_calculation": ["VASP, AM05 single point, 16 runs: from 12 s (4 atoms, 8×8×8 k-mesh, light settings) to 2.8 min (4 atoms, 8×8×8 k-mesh, spin-polarised, light settings) on 16 vCPUs, summing to 17 min.", "The learned potential PET-OMat, finite-difference Hessian to precondition DFT's relaxation, 3 runs: from 7 s to 10 s (both of those: 4 atoms) on 4 vCPUs (AMD EPYC), summing to 24 s.", "VASP, AM05 relaxation, 3 runs (spin-polarised): from 37 s (4 atoms, 432 k-points, 2 steps) to 2.4 min (8 atoms, 256 k-points, 3 steps) on 16 vCPUs, summing to 4.8 min.", "VASP, AM05 single point with band energies (8 atoms, 1,372 k-points, bands at 150 k-points, spin-polarised): 5.6 min on 16 vCPUs (AMD EPYC).", "Together these used 7.4 vCPU-hours."]}}